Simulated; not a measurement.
{"formula": "Ag2GeS3", "space_group": "Cmc2_1", "property": "second-order optical susceptibility", "method": {"name": "r²SCAN perturbation theory to third order, for the electrons at low frequency with the ions held", "program": "The DFT code, with our own scripts for the figures over directions", "known_error": "In our tests on CdTe, ZnGeP₂, GaAs and ZnO, whose gaps in r²SCAN are under 1.5 eV, the largest entries were 1.2, 1.2, 1.35 and 3.2 times those measured with infrared light (ZnO's by Zu et al., arXiv:2304.14532), and a smaller entry was far rougher."}, "notes": ["The response has local fields but no excitons, and keeps r²SCAN's own gap, which is about 0.9 eV on its k-mesh, though a mesh can miss the band edges.", "d is half of χ⁽²⁾, in Voigt's notation with x, y and z along a, b and c. Symmetry, and Kleinman's at low frequency, gives the entries that aren't listed, and all change sign in the inverted crystal.", "A powder's d is Kurtz and Perry's root mean square over orientations, which ignores phase matching. The largest d is a size, without its sign.", "Miller's ratio is the powder's d over the cube of the mean linear susceptibility.", "The remaining notes are on the crystal's structure and ground state.", "r²SCAN puts Cu's and Ag's filled d levels too high, so such a compound's gap is typically 0.6 to 1.1 eV too narrow, and can close."], "caution": "Some of these results are doubtful; see the notes after them.", "values": {"powder_d_pm_per_V": 27.4, "largest_d_with_pump_and_harmonic_polarised_alike_pm_per_V": 29.9, "light_polarised_for_that_d": "at θ = 59° from z and φ = 0° from x", "d_pm_per_V": {"d31": -29.4, "d32": -29.0, "d33": 25.5}, "refractive_indices_for_light_polarised": {"along a": 2.616, "along b": 2.663, "along c": 2.764}, "miller_ratio_pm_per_V": 0.116}, "structure": {"cell": {"a": 11.823, "b": 7.039, "c": 6.45}, "sites": [["Ag", "8b", 0.1553, 0.1472, 0], ["Ge", "4a", 0, 0.3411, 0.4718], ["S", "4a", 0, 0.3587, 0.8354], ["S", "8b", 0.1563, 0.196, 0.389]], "relaxed_in": "r²SCAN", "starting_structure": "a calculated one from the Materials Project"}, "ground_state": {"method": "r²SCAN", "program": "dft", "energy_above_hull_meV_per_atom": 0, "magnetic_order": "none"}, "notes_on_the_results": {"notes": ["The k-points, the basis and the real-space grids leave an error of up to about 20% of the largest entry of χ⁽²⁾. That is the program's own bound, whose part from the k-points was 2 to 25 times the true error in our tests."]}, "run_times": {"this_property": ["r²SCAN DFPT Raman tensors and χ⁽²⁾ with their ground state, 2 runs (12 atoms, 10×10×10 k-mesh for the field's response in a reduced basis): 88 min (5×5×5 k-mesh) and 1.7 h (4×4×4 k-mesh) on 16 vCPUs (AMD EPYC)."]}}